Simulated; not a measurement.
{"material": "amorphous SiO₂/largely crystalline HfO₂ with an oxide layer of 75% Th and 25% B", "family": "dipole layers between amorphous silica and largely crystalline hafnia", "design": {"dopant": "B", "codopant": "Th", "share": 75}, "added_cations_1e14_per_cm2": {"B": 1.81, "Th": 5.44}, "method": "Learned potentials made this structure. NEP89 quenched the two films, and PET-MAD relaxed them, and then, with every mass set to 25 u, melted the middle of the stack at 5000 K, held it at 3200 K for 4.5 ps, cooled it to 1400 K in 9 ps and then to 100 K, and relaxed it. r²SCAN at 500 eV (PAW, Γ point, dipole correction) then relaxed it for up to 12 steps, towards 0.12 eV/Å. Atoms tagged 0 stayed where the potentials put them, and those tagged 2 moved as one body. The undoped stacks' and crystalline oxides' values were calculated beforehand in the DFT code, with the same PAW files. A threshold shift is the vacuum step of a blank, which is the same stack with a layer of HfO₂, less this stack's.", "check_against_measurements": "This method missed its check: for six elements, differences between mean shifts were 0.32 V off, where 0.25 was allowed and predicting no change gives 0.44. That supports a large change's direction, and not its size. The other quantities are unchecked. No measured shift was compared for B. No measured shift was compared for Th.", "limits": "There is no silicon channel, gate metal or fixed charge, and the layer was put at the interface by hand. The potentials have no explicit long-range electrostatics. PET-MAD's energies favour large dipoles more than r²SCAN's do, so it probably exaggerates differences between layers. The slab's free faces can set its gap. The melt's height is fixed by an assumed volume for each oxide, which the added thickness mostly repeats.", "note": "This is one small glass. Its step scatters from glass to glass by 0.6 to 1.2 V, depending on the layer, so only the mean of many is a prediction. A state's shares are as the DFT code divides it among the atoms, and another division would give other shares.", "zero_of_the_shifts": "The blank only adds HfO₂ to HfO₂, which should shift nothing, yet its vacuum step lies 0.26 ± 0.05 V from that of the stack with no layer, for an unknown cause. So the zero of these shifts is unsure by about that much, and those from the blank were mostly more negative than the measured ones.", "threshold_shift_of_all_cells_V": {"mean": -0.376, "standard_error": 0.064, "cells": 128, "mean_from_the_stack_with_no_layer": -0.111}, "r2SCAN": {"vacuum_step_hafnia_less_silica_eV": -1.292, "slab_gap_eV": 4.035, "highest_filled_state_shares": {"O": 0.93, "Si": 0.01, "Hf": 0.02, "Th": 0.04, "B": 0.0}, "lowest_empty_state_shares": {"O": 0.43, "Si": 0.01, "Hf": 0.55, "Th": 0.02, "B": 0.0}, "threshold_shift_V": -0.335, "largest_force_left_eV_per_angstrom": 0.228, "dopants": {"B": {"effective_coordination_number": 2.9, "oxygen_bond_angstrom": 1.369, "share_of_its_oxygens_on_Si": 0.67, "share_of_its_oxygens_on_Hf": 0.0}, "Th": {"effective_coordination_number": 5.15, "oxygen_bond_angstrom": 2.323, "share_of_its_oxygens_on_Si": 0.5, "share_of_its_oxygens_on_Hf": 0.5}}, "Si_O_Si_bridges": 38, "oxygens_on_one_Si": 20, "O_O_bonds": 0}, "structure_from_the_learned_potentials": {"cell_angstrom": [10.5, 10.5, 30.0], "elements": "O O O Si O Si Si Si O O O O O O Si O Si Si O O O O O O Si O Si O O Si Si Si O Si O O O Si Si O O O O O O O O Si O O O Si O Si O O O O O O Si O Si O Si O Si O Si O Si O O O O O O O Hf O O O O O O Hf Hf Hf O Hf O Hf O O Hf O O O O O O O O O O Hf O O Hf O O O O Hf O Hf Hf O O O O Hf O Hf O O Hf O O O Hf Hf O O Hf Hf Hf Hf O Hf Hf O O Hf Th O B Th O B O O O O O Th Th Th O O O O O O O O Th", "tags": "10100011111111100111100011000101010111110011101110101110000000100111000011211211212212221111122212121121122211221111222221211221111121222221222111111111111111111111111", "positions_angstrom": [[8.986, 0.198, 14.468], [4.009, 0.845, 6.057], [3.621, 6.329, 18.912], [4.506, 9.771, 6.172], [3.148, 3.468, 6.524], [2.521, 4.906, 7.121], [3.789, 4.869, 10.01], [9.022, 2.99, 9.558], [0.844, 9.457, 18.507], [9.713, 5.326, 11.945], [1.526, 7.754, 12.353], [8.838, 7.583, 12.957], [5.407, 4.908, 10.234], [10.129, 0.248, 12.22], [5.43, 0.044, 15.109], [4.399, 2.02, 8.417], [7.486, 9.611, 6.363], [4.029, 1.883, 10.03], [5.44, 0.23, 13.458], [5.315, 1.601, 10.981], [2.024, 0.21, 13.673], [7.993, 0.663, 6.222], [10.472, 0.589, 6.606], [8.596, 8.468, 5.949], [5.968, 1.394, 12.458], [9.692, 7.952, 10.616], [9.773, 7.464, 6.505], [3.448, 8.718, 5.461], [9.188, 4.302, 8.634], [3.625, 6.81, 17.338], [3.411, 1.947, 7.119], [8.991, 6.763, 11.553], [0.634, 7.739, 5.615], [1.318, 8.844, 17.039], [2.069, 1.305, 7.778], [3.782, 0.063, 15.43], [3.792, 8.273, 11.026], [8.964, 1.057, 13.107], [10.027, 4.221, 13.115], [7.762, 6.146, 10.656], [2.666, 6.396, 6.413], [0.243, 10.16, 9.002], [7.561, 1.171, 12.316], [2.949, 5.862, 11.003], [5.093, 7.126, 16.741], [9.349, 5.873, 6.432], [5.87, 9.545, 10.244], [2.431, 7.441, 11.06], [1.6, 7.877, 9.746], [8.902, 1.745, 8.5], [3.354, 3.354, 10.475], [9.834, 4.478, 7.146], [2.821, 0.933, 10.506], [6.903, 4.786, 10.892], [10.326, 2.659, 10.451], [1.863, 9.152, 7.301], [10.144, 7.732, 8.082], [6.03, 9.548, 5.59], [9.42, 3.087, 6.34], [0.948, 4.583, 7.294], [9.185, 1.55, 6.9], [3.348, 5.159, 8.478], [5.354, 8.044, 10.728], [7.209, 9.273, 7.926], [2.166, 7.961, 6.186], [6.699, 4.697, 12.526], [0.145, 8.495, 9.395], [6.03, 7.51, 12.046], [1.078, 0.036, 7.662], [4.611, 9.432, 7.769], [5.838, 8.989, 8.724], [5.655, 7.423, 9.112], [0.664, 6.729, 14.757], [0.622, 4.351, 20.859], [1.757, 4.351, 24.487], [0.713, 6.175, 19.05], [5.803, 0.42, 20.904], [4.196, 0.842, 24.537], [7.378, 9.608, 20.256], [5.906, 9.205, 18.796], [1.792, 2.604, 22.53], [9.395, 4.732, 14.501], [1.756, 0.851, 24.483], [7.009, 7.845, 24.488], [0.624, 0.943, 20.933], [5.634, 4.345, 23.014], [0.386, 4.348, 23.012], [8.302, 6.094, 24.112], [3.097, 4.318, 20.432], [9.858, 4.477, 19.066], [8.181, 0.859, 19.781], [2.16, 6.185, 20.413], [6.294, 6.073, 18.686], [4.199, 4.344, 24.538], [5.633, 0.843, 23.015], [9.447, 0.847, 24.539], [3.743, 7.164, 14.216], [1.794, 9.596, 22.529], [2.977, 8.19, 20.522], [9.45, 4.346, 24.537], [0.453, 7.963, 20.828], [0.36, 2.755, 18.962], [9.765, 2.599, 22.722], [8.324, 3.105, 18.401], [7.778, 6.893, 15.834], [8.3, 9.594, 24.113], [9.77, 9.599, 22.724], [4.517, 2.594, 22.724], [6.909, 7.604, 17.517], [1.505, 9.771, 15.712], [7.044, 6.096, 22.528], [9.768, 6.096, 22.718], [3.096, 0.405, 20.055], [7.295, 2.717, 20.196], [8.361, 9.134, 18.193], [9.683, 6.06, 15.954], [8.299, 2.596, 24.114], [4.519, 9.593, 22.721], [7.045, 9.59, 22.53], [7.008, 4.348, 24.484], [1.758, 7.844, 24.481], [1.802, 2.644, 20.306], [1.795, 6.092, 22.525], [9.892, 7.804, 18.973], [0.024, 4.528, 17.023], [4.519, 6.094, 22.721], [0.383, 0.849, 23.014], [5.851, 2.449, 18.927], [2.152, 3.293, 15.33], [5.878, 4.376, 20.808], [4.517, 9.474, 20.246], [1.519, 9.738, 20.444], [9.45, 7.844, 24.534], [8.405, 4.544, 20.489], [0.386, 7.845, 23.009], [5.637, 7.843, 23.014], [3.05, 6.093, 24.11], [3.049, 2.595, 24.113], [4.199, 7.843, 24.538], [7.104, 6.096, 20.483], [3.05, 9.592, 24.112], [7.042, 2.594, 22.531], [7.006, 0.844, 24.484], [1.174, 2.86, 16.937], [2.587, 5.31, 14.37], [8.358, 7.779, 20.378], [5.754, 4.072, 13.337], [4.539, 4.13, 18.662], [6.338, 1.071, 15.996], [2.542, 10.411, 14.886], [5.804, 7.916, 20.962], [9.576, 2.602, 13.083], [10.238, 1.509, 16.647], [6.079, 9.083, 15.409], [2.743, 2.754, 18.335], [8.255, 1.067, 17.229], [1.304, 1.832, 11.824], [0.125, 8.867, 13.654], [5.027, 4.851, 14.167], [0.005, 7.899, 16.865], [3.097, 5.462, 16.636], [2.733, 8.149, 17.291], [7.678, 3.434, 10.404], [8.81, 6.297, 18.148], [1.139, 3.978, 12.9], [5.559, 2.739, 13.285], [5.89, 7.139, 14.204]]}, "structure_after_r2SCAN": {"cell_angstrom": [10.5, 10.5, 30.0], "elements": "O O O Si O Si Si Si O O O O O O Si O Si Si O O O O O O Si O Si O O Si Si Si O Si O O O Si Si O O O O O O O O Si O O O Si O Si O O O O O O Si O Si O Si O Si O Si O Si O O O O O O O Hf O O O O O O Hf Hf Hf O Hf O Hf O O Hf O O O O O O O O O O Hf O O Hf O O O O Hf O Hf Hf O O O O Hf O Hf O O Hf O O O Hf Hf O O Hf Hf Hf Hf O Hf Hf O O Hf Th O B Th O B O O O O O Th Th Th O O O O O O O O Th", "tags": "10100011111111100111100011000101010111110011101110101110000000100111000011211211212212221111122212121121122211221111222221211221111121222221222111111111111111111111111", "positions_angstrom": [[8.922, 0.258, 14.459], [4.009, 0.845, 6.057], [3.81, 6.48, 18.578], [4.506, 9.771, 6.172], [3.148, 3.468, 6.524], [2.521, 4.906, 7.121], [3.791, 4.856, 9.999], [9.026, 2.984, 9.555], [1.022, 9.586, 18.149], [9.66, 5.314, 11.844], [1.543, 7.791, 12.289], [8.74, 7.527, 12.87], [5.401, 4.902, 10.2], [10.186, 0.221, 12.264], [5.541, 0.082, 15.0], [4.399, 2.02, 8.417], [7.486, 9.611, 6.363], [4.028, 1.865, 10.012], [5.558, 0.16, 13.348], [5.329, 1.587, 10.927], [2.326, 0.438, 13.444], [7.993, 0.663, 6.222], [10.472, 0.589, 6.606], [8.596, 8.468, 5.949], [6.063, 1.329, 12.345], [9.708, 7.965, 10.606], [9.773, 7.464, 6.505], [3.448, 8.718, 5.461], [9.188, 4.302, 8.634], [3.666, 6.842, 16.997], [3.411, 1.947, 7.119], [8.948, 6.744, 11.446], [0.634, 7.739, 5.615], [1.42, 8.95, 16.691], [2.069, 1.305, 7.778], [3.903, 0.124, 15.319], [3.798, 8.289, 10.995], [8.972, 1.041, 13.047], [9.933, 4.221, 13.036], [7.762, 6.134, 10.504], [2.666, 6.396, 6.413], [0.243, 10.16, 9.002], [7.64, 1.049, 12.133], [2.956, 5.857, 11.0], [5.147, 7.04, 16.4], [9.349, 5.873, 6.432], [5.868, 9.563, 10.231], [2.451, 7.448, 11.015], [1.61, 7.85, 9.698], [8.902, 1.745, 8.5], [3.372, 3.348, 10.492], [9.834, 4.478, 7.146], [2.813, 0.924, 10.446], [6.909, 4.786, 10.81], [10.308, 2.663, 10.46], [1.863, 9.152, 7.301], [10.144, 7.732, 8.082], [6.03, 9.548, 5.59], [9.42, 3.087, 6.34], [0.948, 4.583, 7.294], [9.185, 1.55, 6.9], [3.348, 5.159, 8.478], [5.354, 8.059, 10.698], [7.209, 9.273, 7.926], [2.166, 7.961, 6.186], [6.729, 4.754, 12.456], [0.16, 8.503, 9.378], [6.108, 7.486, 11.937], [1.078, 0.036, 7.662], [4.611, 9.432, 7.769], [5.838, 8.989, 8.724], [5.655, 7.423, 9.112], [0.666, 6.65, 14.513], [0.922, 4.588, 20.516], [2.015, 4.561, 24.124], [1.013, 6.367, 18.675], [6.046, 0.69, 20.57], [4.454, 1.052, 24.174], [7.586, 9.757, 19.92], [6.014, 9.514, 18.446], [2.05, 2.815, 22.168], [9.228, 4.744, 14.39], [2.014, 1.061, 24.121], [7.267, 8.056, 24.125], [0.843, 1.111, 20.592], [5.892, 4.556, 22.651], [0.643, 4.558, 22.649], [8.56, 6.304, 23.749], [3.383, 4.453, 20.092], [10.184, 4.579, 18.784], [8.432, 0.99, 19.477], [2.392, 6.31, 20.07], [6.539, 6.464, 18.378], [4.457, 4.554, 24.175], [5.891, 1.054, 22.652], [9.704, 1.057, 24.177], [3.907, 7.077, 13.882], [2.052, 9.806, 22.167], [3.198, 8.426, 20.12], [9.707, 4.556, 24.174], [0.673, 8.147, 20.478], [0.72, 2.862, 18.669], [10.023, 2.809, 22.359], [8.661, 3.204, 18.097], [7.905, 7.046, 15.694], [8.558, 9.804, 23.75], [10.028, 9.809, 22.361], [4.775, 2.804, 22.361], [6.833, 8.029, 17.125], [1.617, 9.849, 15.352], [7.302, 6.307, 22.166], [10.026, 6.307, 22.355], [3.267, 0.684, 19.791], [7.575, 2.845, 19.856], [8.488, 9.251, 17.897], [9.743, 6.06, 15.803], [8.557, 2.806, 23.752], [4.776, 9.803, 22.359], [7.303, 9.801, 22.168], [7.266, 4.558, 24.122], [2.016, 8.055, 24.118], [2.18, 2.715, 19.952], [2.053, 6.303, 22.162], [10.067, 7.901, 18.652], [0.299, 4.568, 16.709], [4.777, 6.304, 22.358], [0.641, 1.06, 22.651], [6.166, 2.653, 18.541], [2.405, 3.263, 14.988], [6.142, 4.589, 20.421], [4.713, 9.749, 19.962], [1.699, 9.9, 20.084], [9.708, 8.054, 24.171], [8.685, 4.66, 20.178], [0.644, 8.055, 22.646], [5.895, 8.054, 22.652], [3.308, 6.303, 23.747], [3.306, 2.806, 23.75], [4.456, 8.053, 24.175], [7.434, 6.245, 20.097], [3.308, 9.803, 23.749], [7.3, 2.805, 22.169], [7.264, 1.055, 24.122], [1.494, 2.927, 16.659], [2.655, 5.302, 14.11], [8.619, 7.964, 20.108], [5.88, 4.019, 13.296], [4.83, 4.319, 18.347], [6.476, 1.12, 15.808], [2.713, 10.524, 14.651], [6.052, 8.199, 20.604], [9.493, 2.604, 13.05], [10.568, 1.588, 16.349], [6.143, 9.101, 15.388], [3.116, 2.86, 18.012], [8.53, 1.202, 16.886], [1.348, 1.846, 11.832], [0.047, 8.75, 13.562], [5.165, 4.744, 14.184], [0.066, 8.07, 16.482], [3.085, 5.491, 16.363], [2.804, 8.184, 16.858], [7.652, 3.409, 10.366], [9.139, 6.268, 17.96], [1.042, 4.01, 12.84], [5.78, 2.683, 13.202], [6.042, 6.988, 14.048]]}, "run_times": ["melt and quench of 2 cells with the learned potential PET-MAD, 64 runs (167 atoms): 2,367 to 5,486 s each on 4 vCPUs (AMD EPYC, Intel Xeon).", "r²SCAN relaxation, 128 runs (167 atoms): 151 to 1,305 s each on 16 vCPUs (AMD EPYC, Intel Xeon).", "HSE06 single point, 4 runs (167 atoms): 779 to 1,494 s each on 16 vCPUs (AMD EPYC, Intel Xeon)."]}